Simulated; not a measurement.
{"formula": "CaMgGe2O6", "space_group": "C2/c", "property": "band gap", "method": {"name": "HSE06, without phonons or spin–orbit coupling, but for the values that name the coupling", "program": "dft"}, "notes": ["Coordinates of k are in the reciprocal axes of the conventional cell."], "structure": {"cell": {"a": 10.124, "b": 8.948, "c": 5.431, "beta": 105.26}, "sites": [["Ca", "4e", 0, 0.1948, 0.25], ["Mg", "4e", 0, 0.5886, 0.25], ["Ge", "8f", 0.2157, 0.0991, 0.7726], ["O", "8f", 0.1081, 0.4088, 0.1333], ["O", "8f", 0.1356, 0.2633, 0.6591], ["O", "8f", 0.1411, 0.0286, 0.0144]], "relaxed_in": "r²SCAN", "starting_structure": "a calculated one from the Materials Cloud three-dimensional crystals database, as copied in the data set Massive Atomic Diversity"}, "values": {"band_gap_eV": 5.17, "gap_type": "indirect", "valence_top_at": "zone-boundary point k = (1, 0, 0)", "conduction_bottom_at": "Γ", "least_direct_gap_eV": 5.3, "least_direct_gap_at": "Γ", "band_gap_with_spin_orbit_eV": 5.17}, "ground_state": {"method": "r²SCAN", "program": "dft", "energy_above_hull_meV_per_atom": 0, "band_gap_eV": 4.06, "magnetic_order": "none"}, "notes_on_the_results": {"notes": ["Spin–orbit coupling doesn't change the gap in r²SCAN on this structure, and so is taken not to change HSE06's."], "on_the_method": {"known_error": "In our tests on crystals other than halides to which it gave 4 to 6 eV, HSE06 missed 14 measured band gaps by 0.4 eV on average, nearly always too narrow, and 28 edges of absorption by as much, either way."}}, "run_times": {"this_property": ["HSE06 single point with band energies (20 atoms, 30 k-points, bands at 1 k-point): 42 s on 16 vCPUs (AMD EPYC).", "r²SCAN+SOC single point with band energies (20 atoms, 48 k-points, with a search for the band edges): 8.1 min on 16 vCPUs (AMD EPYC).", "Together these used 2.3 vCPU-hours.", "Of these, the runs added for a study of the band edges with spin–orbit coupling used 2.2 vCPU-hours."]}}